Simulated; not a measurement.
{"formula": "NaZn(OH)3", "space_group": "P4_2bc", "property": "electric field gradients and quadrupole couplings", "method": {"name": "r²SCAN", "program": "dft", "known_error": "In our tests on 74 crystals, 83 quadrupole couplings of various elements lay typically 10% from the measured ones, and within 25% four times in five, though small ones can be far off."}, "notes": ["The gradients are for atoms at rest. Vzz is the tensor's principal value of largest size. A coupling is the size of eQVzz/h, for the isotope's tabulated quadrupole moment Q (Stone, IAEA, INDC(NDS)-0833, 2021). A site's number counts its element's sites in the structure's order.", "Our tests had no ²H. Where water or a CH₃, NH₃ or NH₄ group turns, a measured coupling is an average, and can be far smaller.", "The remaining notes are on the crystal's structure and ground state.", "The gap in r²SCAN is typically 20 to 30% too narrow, by our tests."], "caution": "Some of these results are doubtful; see the notes after them.", "structure": {"cell": {"a": 10.769, "c": 5.237}, "sites": [["Na", "8c", 0.0921, 0.1196, 0], ["Zn", "8c", 0.0556, 0.3076, 0.4681], ["O", "8c", 0.0662, 0.3305, 0.0893], ["O", "8c", 0.0991, 0.1327, 0.5275], ["O", "8c", 0.1223, 0.6858, 0.5326], ["H", "8c", 0.0172, 0.642, 0.0399], ["H", "8c", 0.1364, 0.811, 0.0243], ["H", "8c", 0.1412, 0.6785, 0.7139]], "relaxed_in": "r²SCAN", "starting_structure": "a calculated one from the Materials Project"}, "values": {"sites": {"Na": {"Vzz_1e21_V_per_m2": 0.69, "asymmetry": 0.23, "Vzz_axis": "towards a neighbouring O", "isotope": "23Na", "quadrupole_coupling_size_MHz": 1.74, "highest_NQR_line_MHz": 0.877}, "Zn": {"Vzz_1e21_V_per_m2": -3.46, "asymmetry": 0.96, "isotope": "67Zn", "quadrupole_coupling_size_MHz": 10.2, "highest_NQR_line_MHz": 2.72}, "O1": {"Vzz_1e21_V_per_m2": 9.34, "asymmetry": 0.69, "isotope": "17O", "quadrupole_coupling_size_MHz": 5.78, "highest_NQR_line_MHz": 1.61}, "O2": {"Vzz_1e21_V_per_m2": 11.3, "asymmetry": 0.58, "isotope": "17O", "quadrupole_coupling_size_MHz": 6.97, "highest_NQR_line_MHz": 1.98}, "O3": {"Vzz_1e21_V_per_m2": 10.3, "asymmetry": 0.57, "isotope": "17O", "quadrupole_coupling_size_MHz": 6.37, "highest_NQR_line_MHz": 1.81}, "H1": {"Vzz_1e21_V_per_m2": 3.46, "asymmetry": 0.04, "isotope": "2H", "quadrupole_coupling_size_MHz": 0.239, "highest_NQR_line_MHz": 0.182}, "H2": {"Vzz_1e21_V_per_m2": 4.12, "asymmetry": 0.04, "isotope": "2H", "quadrupole_coupling_size_MHz": 0.285, "highest_NQR_line_MHz": 0.216}, "H3": {"Vzz_1e21_V_per_m2": 3.74, "asymmetry": 0.03, "isotope": "2H", "quadrupole_coupling_size_MHz": 0.258, "highest_NQR_line_MHz": 0.196}}}, "ground_state": {"method": "r²SCAN", "program": "dft", "energy_above_hull_meV_per_atom": 0, "magnetic_order": "none"}, "notes_on_the_results": {"notes": ["Where the asymmetry is near 1, Vzz's sign and axis say little."]}, "run_times": {"this_property": ["r²SCAN single point with electric field gradients (64 atoms, 72 k-points): 27 s on 16 vCPUs (AMD EPYC)."]}}